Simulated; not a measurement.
{"formula": "Hf4SnC3", "space_group": "P6_3/mmc", "property": "orbital make-up of the electronic states", "method": {"name": "r²SCAN, with Löwdin's projections of the states", "program": "our DFT code", "known_error": "In our tests on 61 crystals, our DFT code and VASP agreed within 0.05 eV on a centre and 1 point on a share nine times in ten, but another choice of orbitals often changes a share by 10 to 60% of itself, and typically moves a centre by 0.1 eV, or by 0.3 for an early metal's d and 0.7 for a metal's p."}, "notes": ["Our DFT code projects the states on free atoms' orbitals, made orthogonal by Löwdin's method, and our own script averages over energy, so counts and shares are approximate.", "A shell's centre is the mean energy of the middle 80% of its filled states, over all its element's atoms, and its marks are the means around their 10% and 90% points. Its count includes its share of the bonds, so a formally empty shell has one too.", "Energies are from the Fermi level, and states are counted down to −17 eV. A shell may have gaps between its marks, so its centre is a mean and needn't be a level. Weight in a distant band can pull a mark far out, and the centre too.", "Densities of states are of both spins, and are converged to about 5%, except beside narrow peaks and in dips. Those at the Fermi level are averaged over about 0.1 eV, so beside a steep edge they take in its tail.", "The rest of the states lies in shells that aren't named, such as most elements' outer s, or in no orbital, as between the atoms. Most metals' empty p shells aren't projected on, so their neighbours' counts and shares take in part of that weight.", "These states are calculated without spin–orbit coupling, which would split Hf 5d and Sn 5p."], "structure": {"cell": {"a": 3.318, "c": 25.023}, "sites": [["Hf", "4e", 0, 0, 0.154], ["Hf", "4f", "1/3", "2/3", 0.0512], ["Sn", "2c", "1/3", "2/3", 0.25], ["C", "2a", 0, 0, 0], ["C", "4f", "1/3", "2/3", 0.6086]], "relaxed_in": "r²SCAN", "starting_structure": "a calculated one from the Open Quantum Materials Database"}, "values": {"filled_shells": {"Hf 5d": {"electrons_per_atom": 2.9, "centre_eV": null, "lower_mark_eV": null, "upper_mark_eV": -1.1}, "Sn 5s": {"electrons_per_atom": 1.4, "centre_eV": -7.91, "lower_mark_eV": -10.3, "upper_mark_eV": -3.6}, "Sn 5p": {"electrons_per_atom": 2.8, "centre_eV": -3.43, "lower_mark_eV": null, "upper_mark_eV": -1.5}, "C 2p": {"electrons_per_atom": 3.3, "centre_eV": -3.6, "lower_mark_eV": -5.5, "upper_mark_eV": -2.2}}, "states_at_the_fermi_level_per_eV_per_atom": 0.27, "mean_states_per_eV_per_atom_in_ranges_from_the_fermi_level": {"−1.5 to 0 eV": 0.17, "−0.3 to 0 eV": 0.22, "0 to 0.3 eV": 0.25, "0 to 1.5 eV": 0.33}, "shares_at_the_fermi_level_percent": {"Hf 5d": 77, "C 2p": 10, "Sn 5p": 7, "Sn 5s": 1, "the rest": 5}, "states_at_the_fermi_level_per_eV_per_atom_of_its_element": {"Hf 5d": 0.42, "Sn 5s": 0.017, "Sn 5p": 0.16, "C 2p": 0.076}}, "ground_state": {"method": "r²SCAN", "program": "our DFT code", "energy_above_hull_meV_per_atom": 0, "magnetic_order": "none"}, "notes_on_the_results": {"notes": ["Part of Hf 5d lies far down, among the s bands, which pull its lower mark down to −9.8 eV, and can pull its centre too, which comes out at −3.83 eV, so neither is given as a value.", "Part of Sn 5p lies far down, among the s bands, which pull its lower mark down to −7.6 eV, so that isn't given as a value.", "Within 1.5 eV of the Fermi level the density of states, per eV and atom and averaged over about 0.1 eV, is highest (0.43) at the upper end of that range. Within 1.5 eV of the Fermi level it is lowest (0.12) at −0.65 eV."]}, "run_times": {"this_property": ["Our DFT code, r²SCAN single point with density of states (16 atoms, 432 k-points, 1,587-point k-mesh for the density of states): 25 s on 16 vCPUs (AMD EPYC)."]}}